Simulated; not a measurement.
{"property": "capture of carriers at a defect's level", "host": "monoclinic HfO₂", "formula": "HfO2", "space_group": "P2_1/c", "defect": "Si on a site of Hf next to an interstitial Cu", "symbol": "Si_Hf–Cu_i", "level": "(+2/+1)", "series": ["Capture at the levels of Si_Hf–Cu_i in monoclinic HfO₂", "Capture at the (+2/+1) level of Si_Hf in monoclinic HfO₂, alone and with a neighbouring defect", "Capture at the (+2/+1) level of Cu_i in monoclinic HfO₂, alone and with a neighbouring defect"], "method": "Every value is calculated by DFT, and not measured, in our plane-wave PAW DFT code. Each is under its method's name: the screened hybrid HSE06; DD-r²SCAN, which is r²SCAN with a share of 1/ε∞ = 0.22 of unscreened exact exchange; the middle-range hybrid HISS; or plain r²SCAN, whose gap is too narrow. The cell has 144 sites, on r²SCAN's lattice, with one mean-value k-point and smooth cutoffs centred on 510 eV (HSE06 and HISS) and 540 eV (DD-r²SCAN and r²SCAN). Each charge's start came from a search of many sites, shapes and spins in r²SCAN and HSE06, on an earlier build. HSE06 relaxed those starts. To find two states that a downhill path joins, one charge's structure is then given the other charge and relaxed. Each method relaxed both states at those spins, and followed each along the line through the minima, with closed shells kept unpolarised. Lower electronic states were searched for at both minima's structures, and not at the other points. The points take a looser SCF tolerance than the default, which moved a test's energy by under 0.2 meV. Where the carrier leaves its orbital on the defect, the difference of the two curves is extended as a straight line. Levels have Kumagai and Oba's correction (Phys. Rev. B 89, 195205), and count from that method's own band edges. The ions beyond the cell are added, as a second vibration that a point charge displaces, to the relaxation energies, Huang–Rhys factors, light, barriers and cross-sections. Cross-sections follow Alkauskas, Yan and Van de Walle (Phys. Rev. B 90, 075202), on each method's anharmonic curves. All take HSE06's electron–phonon coupling with the bands within 26 meV of the edge, uncorrected for the cell's charge, and a point charge's Sommerfeld factor at HSE06's harmonic mean mass. That analysis is by our own code. There is no spin–orbit coupling, dispersion term, vibrational entropy or narrowing of the gap by vibrations.", "lab_check": {"result": "This kind missed most of the marks that were set before it was compared with measurements. Only its levels passed. The figures are HSE06's, mostly for Si, Ge and GaN, and no gate oxide or silicon nitride was checked.", "levels": "Passed in HSE06 and DD-r²SCAN, and missed in the other two. 55 of 57 were found, and missed by 0.13 eV on average (10% of the gap), and by up to 0.67. DD-r²SCAN's missed by 0.13, HISS's by 0.18 and r²SCAN's by 0.28. Differences within a host missed by 0.14 eV, which is 90% of their mean size, though those over 0.2 eV had the right sign in 93% of pairs. The only three in oxides (Ga₂O₃ and ZnO) were all about 0.4 eV too shallow (34 to 71% of their depth). HSE06's gaps of GaN and AlN are 8% too narrow, and the other hybrids' 5 to 16% too wide. Oxides' gaps may be further off.", "relaxation_energies": "Missed. 20 were too large by 0.17 eV on average (53% of the measured mean), as an offset and not a factor, and the other hybrids' were larger still. In GaN about 0.07 eV of that comes from how the measured ones are defined. Changes within a host were good to 28%, and those over 0.1 eV had the right sign in 96% of pairs. Ten phonon energies were 37% too low, largely as they leave out the ions beyond the cell.", "light": "Missed. All 16 energies were too low, by 0.45 eV on average (17%; DD-r²SCAN's missed by 12% and HISS's by 11%) and by up to 1.3 in ZnO, though changes over 0.2 eV within a host all had the right sign. Ten widths in GaN were within 11% on average, but their order was unreliable.", "cross_sections": "Missed badly. 30 of 44 got a value. The 16 that release under three times their relaxation energy were off by a median factor of 10, and by up to 10⁵. The other 14 were off by a median factor of about 6,000, and by up to 10¹⁰ or more, nearly all too low, as were all 7 at attractive centres.", "barriers": "Missed. The cross-sections' own had a value for only 11, which missed by 0.02 eV on average, or as much as their size. Of the 16 classical barriers on the curves, 8 were under 0.1 eV, and the rest were 0.12 to 2.3 eV. So a high barrier or a small cross-section here doesn't show that the real capture is slow."}, "known_error": "A random sample, of 69 levels of 25 defects, was repeated in HSE06 in a cell about twice as large, at one k-point. In gaps over 2 eV the levels moved by 0.3% of the gap on average, the relaxation energies by 1.5% of their mean and the barriers by 5% of theirs. In narrower gaps those were 1.3%, 7% and 27%, the last mostly in a few cases. Cross-sections typically moved under twofold, but at worst by over 10⁵ (in Ge). By the later, fuller set of those repeats, about one in nine distances between the minima, and one in seven Huang–Rhys factors, moved by 10% or more. Searching 26 crossings in all coordinates changed their barriers by about 20% of their mean, and lowered 5 by over 0.1 eV. In a small cell, VASP's HSE06 repeated 172 sums of the two relaxation energies to 0.3% of their mean in the wider gaps, and to 0.5% in the narrower. In one more it ended in another electronic state, and was 55% higher. A barrier that rests on an extended curve is rough. Searching 61 defects again, with three times the random moves, found a lower state at 7 of their 183 stable charges (4%).", "definitions": "Q is the mass-weighted distance along the straight line from the higher charge's minimum (x = 0) to the lower's (x = 1). A charge's relaxation energy is its energy at the other's structure above its own minimum. Its phonon energy is from the cell's curvature along Q about that minimum, and its Huang–Rhys factor counts the phonons in its relaxation. A barrier on the curves is the least classical energy at which the two states meet, with the carrier at its band's edge. Tunnelling or a crossing off the line can make a real activation energy far lower, and a repulsive centre's field adds to it. Marcus's is (released − λ)²/4λ, for the mean relaxation energy λ, where the two are within twofold. A capture is inverted if it releases more than the final charge's relaxation energy. Light's energies are vertical ones, between the level and that band's edge. They're given where they lie in the gap and both charges keep the carrier on the defect, and don't show that it glows. A width is at half height, for a Gaussian. It takes one vibration along the line for all those in the cell, and so is narrower than they would give wherever soft and stiff ones both take part. A cross-section is for direct capture by many phonons alone, into one final structure, and is the coefficient over √(3kT/m), with the density-of-states mass. It leaves out capture through excited or hydrogen-like states, other vibrations, Auger capture and light, so a real one can be far larger. The carrier is taken to be in its band, though many oxides trap holes by themselves. A host's atom between the sites, with an empty site beside it, has sometimes just swung aside by about 1 Å, with its bonds whole. A small v is a vacancy.", "notes_with_values_in_HSE06_unless_they_name_another_method": ["In this host HSE06 traps a hole with no defect, about 0.11 eV from its band's edge. So a defect binds one only by as much as its level is deeper than that."], "band_gap_eV": {"HSE06": 5.72, "DD-r²SCAN": 6.58, "HISS": 6.58, "r²SCAN": 4.59}, "level_above_valence_band_eV": {"HSE06": 2.58, "DD-r²SCAN": 3.2, "HISS": 3.15, "r²SCAN": 1.78}, "distance_between_the_minima_u½Å": {"HSE06": 4.32, "DD-r²SCAN": 4.4, "HISS": 4.26, "r²SCAN": 4.61}, "longest_move_of_an_atom_Å": {"HSE06": 0.41, "DD-r²SCAN": 0.42, "HISS": 0.4, "r²SCAN": 0.46}, "part_of_each_relaxation_energy_from_ions_beyond_the_cell_eV": 0.28, "states": [{"charge": 2, "net_spin_μB": 1, "structure_in_HSE06": "One Si lies 0.70 Å from a 7-fold site of Hf, with 5 O at 1.65 to 1.84 Å and 1 Cu at 2.51 Å. One Cu lies between the sites, with 5 O at 1.91 to 2.23 Å, 1 Si at 2.51 Å and 1 Hf at 2.74 Å. Those two atoms are 2.51 Å apart.", "relaxation_energy_eV": {"HSE06": 1.59, "DD-r²SCAN": 1.69, "HISS": 1.69, "r²SCAN": 1.5}, "phonon_energy_meV": {"HSE06": 25, "DD-r²SCAN": 25, "HISS": 26, "r²SCAN": 23}, "Huang_Rhys_factor": {"HSE06": 56.0, "DD-r²SCAN": 59.0, "HISS": 57.0, "r²SCAN": 56.0}}, {"charge": 1, "net_spin_μB": 0, "structure_in_HSE06": "One Si lies 0.68 Å from a 7-fold site of Hf, with 5 O at 1.66 to 1.84 Å and 1 Cu at 2.39 Å. One Cu lies between the sites, with 5 O at 1.95 to 2.21 Å, 1 Si at 2.39 Å and 1 Hf at 2.82 Å. Those two atoms are 2.39 Å apart.", "relaxation_energy_eV": {"HSE06": 1.51, "DD-r²SCAN": 1.55, "HISS": 1.62, "r²SCAN": 1.39}, "phonon_energy_meV": {"HSE06": 25, "DD-r²SCAN": 25, "HISS": 26, "r²SCAN": 24}, "Huang_Rhys_factor": {"HSE06": 52.0, "DD-r²SCAN": 53.0, "HISS": 54.0, "r²SCAN": 49.0}}], "electron_capture": {"reaction": "Si_Hf–Cu_i(+2) + e⁻ → Si_Hf–Cu_i(+1)", "centre": "attractive", "energy_released_eV": {"HSE06": 3.14, "DD-r²SCAN": 3.38, "HISS": 3.42, "r²SCAN": 2.8}, "Marcus's_barrier_eV": {"HSE06": 0.41, "DD-r²SCAN": 0.48, "HISS": 0.47, "r²SCAN": 0.32}, "emitted_light_eV": {"HSE06": 1.63, "DD-r²SCAN": 1.83, "HISS": 1.81, "r²SCAN": 1.41}, "its_width_at_0_K_eV": {"HSE06": 0.5, "DD-r²SCAN": 0.5, "HISS": 0.53, "r²SCAN": 0.46}, "absorbed_light_that_frees_the_carrier_eV": {"HSE06": 4.72, "DD-r²SCAN": 5.07, "HISS": 5.11, "r²SCAN": 4.31}, "doubts_on_the_cross_section": "With the coupling at Si_Hf–Cu_i(+2) instead, HSE06 gives 4.2e-22 cm². An attractive centre often captures much faster through its hydrogen-like states.", "direct_multiphonon_cross_section_at_300_K_cm²": {"HSE06": 1.5e-20, "DD-r²SCAN": 2.8e-22, "HISS": 1.9e-21, "r²SCAN": 6.6e-20}, "its_range_among_the_hybrids_in_decades": 1.7, "in_HSE06": {"coupling_eV_per_u½Å": 0.0083, "coupling_taken_at": "Si_Hf–Cu_i(+1)", "Sommerfeld_factor_at_300_K": 21.0, "coefficient_at_300_K_cm³_per_s": 1.4e-13, "cross_section_cm²": {"150 K": 2.2e-21, "450 K": 1.1e-19}, "its_activation_energy_near_300_K_eV": 0.11}}, "hole_capture": {"reaction": "Si_Hf–Cu_i(+1) + h⁺ → Si_Hf–Cu_i(+2)", "centre": "repulsive", "energy_released_eV": {"HSE06": 2.58, "DD-r²SCAN": 3.2, "HISS": 3.15, "r²SCAN": 1.78}, "barrier_rests_on_an_extended_curve_in": "HSE06, DD-r²SCAN, HISS and r²SCAN", "barrier_on_the_curves_eV": {"r²SCAN": 0.02}, "Marcus's_barrier_eV": {"HSE06": 0.17, "DD-r²SCAN": 0.39, "HISS": 0.34, "r²SCAN": 0.02}, "emitted_light_eV": {"HSE06": 1.0, "DD-r²SCAN": 1.51, "HISS": 1.46, "r²SCAN": 0.28}, "its_width_at_0_K_eV": {"HSE06": 0.52, "DD-r²SCAN": 0.54, "HISS": 0.55}, "absorbed_light_that_frees_the_carrier_eV": {"HSE06": 4.09, "DD-r²SCAN": 4.75, "HISS": 4.77, "r²SCAN": 3.18}, "direct_multiphonon_cross_section_at_300_K_cm²": {"HSE06": 1e-19, "DD-r²SCAN": 4.4e-22, "HISS": 7.7e-22, "r²SCAN": 1.2e-17}, "its_range_among_the_hybrids_in_decades": 2.4, "in_HSE06": {"coupling_eV_per_u½Å": 0.013, "coupling_taken_at": "Si_Hf–Cu_i(+2)", "Sommerfeld_factor_at_300_K": 0.0014, "coefficient_at_300_K_cm³_per_s": 6.6e-13, "cross_section_cm²": {"150 K": 3e-21, "450 K": 7.5e-19}, "its_activation_energy_near_300_K_eV": 0.13}}, "agreement_between_methods": {"the_level_lies": {"in the gap's lower half": "HSE06, DD-r²SCAN, HISS and r²SCAN"}, "the_lower_barrier_on_the_curves_is": {"the hole's": "HSE06, DD-r²SCAN, HISS and r²SCAN"}, "the_electron's_capture_is": {"inverted": "HSE06, DD-r²SCAN, HISS and r²SCAN"}, "the_hole's_capture_is": {"inverted": "HSE06, DD-r²SCAN, HISS and r²SCAN"}, "range_of_λ_among_the_hybrids_as_percent_of_its_mean": 7}, "atoms_in_HSE06": {"orbital_that_takes_the_carrier": "By Löwdin's projections at x = 0.5 and one k-point, which can make like atoms differ, it has 65% on Cu1 (mostly d), 8% on O5 (mostly p), 7% on O7 (mostly p), 7% on O4 (mostly p) and 6% on O6 (mostly p), and 0% on the half of the atoms that is furthest from the defect.", "bonds_and_near_distances_that_change_most_Å_from_+2_to_+1": ["O8–Cu1 2.225 → 1.953", "O4–Cu1 1.960 → 2.215", "O6–Cu1 1.916 → 2.130", "O5–Hf2 2.404 → 2.215", "Hf1–Cu1 2.738 → 2.917", "O7–Cu1 1.948 → 2.117"], "columns": "atom | place at x = 0, in Å from the defect's middle | move to x = 1, in Å | moments at x = 0 and 1, in μB | Bader charges likewise", "nearest_atoms": ["O1 | 0.08 -0.77 2.50 | 0.03 0.00 0.00 | 0.00 0.00 | -1.52 -1.52", "O2 | -2.01 -1.19 1.32 | 0.05 0.00 -0.02 | 0.00 0.00 | -1.53 -1.52", "O3 | -1.57 1.19 1.57 | 0.04 0.00 -0.03 | 0.00 0.00 | -1.52 -1.51", "O4 | 0.82 0.86 0.74 | 0.09 0.00 0.07 | 0.08 0.00 | -1.47 -1.50", "O5 | 0.20 -1.37 -0.09 | 0.09 -0.10 0.04 | 0.09 0.00 | -1.45 -1.48", "O6 | 1.43 1.73 -1.90 | 0.04 0.06 -0.04 | 0.07 0.00 | -1.34 -1.37", "O7 | 0.88 -0.73 -2.78 | 0.04 -0.07 -0.10 | 0.07 0.00 | -1.34 -1.36", "O8 | -1.34 1.31 -1.13 | -0.06 0.07 -0.04 | 0.00 0.00 | -1.38 -1.35", "Hf1 | 2.79 0.28 -2.71 | -0.08 0.00 0.05 | 0.00 0.00 | 2.75 2.76", "Hf2 | 2.19 -2.72 0.01 | -0.04 0.04 0.00 | 0.00 0.00 | 2.78 2.78"]}, "curves_in_HSE06": {"columns": "x | Q in u½Å | the cell's energy in eV above its own minimum, of Si_Hf–Cu_i(+2) | of Si_Hf–Cu_i(+1). Brackets mark a point that the curve leaves out, as one charge's electrons are changing their state there or before it, and a dash one that wasn't obtained.", "points": ["-1.37 | -5.93 | 2.592 | 5.310", "-1.00 | -4.33 | 1.396 | 4.031", "-0.66 | -2.83 | 0.600 | 2.948", "-0.32 | -1.38 | 0.143 | 2.008", "0.00 | 0.00 | 0.000 | 1.228", "0.25 | 1.08 | 0.086 | 0.723", "0.50 | 2.16 | 0.339 | 0.335", "0.75 | 3.24 | 0.751 | 0.087", "1.00 | 4.32 | 1.302 | 0.000", "1.32 | 5.70 | (2.081) | 0.151", "1.63 | 7.06 | – | 0.609", "1.95 | 8.44 | – | 1.411", "2.28 | 9.85 | – | 2.619"]}, "host_crystal": {"primitive_cell_Å": ["5.1136 0.0000 -0.0068", "0.0000 5.1816 0.0000", "-0.8647 0.0000 5.2237"], "supercell_matrix": [[-1, 2, -1], [1, 2, 1], [2, -1, -1]], "nearest_image_Å": 12.4, "means_over_directions_in_r²SCAN": {"optical_permittivity": 4.55, "static_permittivity": 17.6, "mean_longitudinal_optical_phonon_meV": 83}, "masses_of_one_band_and_valley_in_HSE06": {"electron": {"density_of_states": 1.6, "harmonic_mean": 1.3}, "hole": {"density_of_states": 3.1, "harmonic_mean": 2.7}}}, "run_times": ["HSE06 relaxation and search for lower electronic states in our DFT code, 3 runs (145 atoms): 34 to 40 s each on one H100.", "HSE06 in our DFT code: both charges' relaxations, the points of both curves, and the searches for lower electronic states (145 atoms): 230 s on one H100.", "HSE06 relaxation of the perfect supercell, and band edges in the primitive cell, in our DFT code (144 atoms): 19 s on one H200.", "HSE06 electron–phonon couplings with the band edges in our DFT code (145 atoms): 168 s on one H100.", "DD-r²SCAN in our DFT code: both charges' relaxations, the points of both curves, and the searches for lower electronic states (145 atoms): 303 s on one H100.", "DD-r²SCAN relaxation of the perfect supercell, and band edges in the primitive cell, in our DFT code (144 atoms): 17 s on one H200.", "HISS in our DFT code: both charges' relaxations, the points of both curves, and the searches for lower electronic states (145 atoms): 330 s on one H100.", "HISS relaxation of the perfect supercell, and band edges in the primitive cell, in our DFT code (144 atoms): 49 s on one H200.", "r²SCAN in our DFT code: both charges' relaxations, the points of both curves, and the searches for lower electronic states (145 atoms): 1,218 s on 32 vCPUs (AMD EPYC 9755).", "r²SCAN relaxation of the perfect supercell, and band edges in the primitive cell, in our DFT code (144 atoms): 20 s on 32 vCPUs (AMD EPYC)."]}